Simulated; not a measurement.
{"formula": "Ag", "space_group": "P6_3/mmc", "property": "vacancy", "of": {"defect": "Ag vacancy", "charge": 0}, "method": {"name": "r²SCAN supercell, relaxed in a fixed cell", "program": "dft", "known_error": "In 25 pure metals the vacancy's energy was 0.3 eV from the measured one on average and up to 1.1 eV off; no alloy or metallic compound was checked, and of magnetic compounds only two oxides, whose O vacancies were 0.3 and 0.9 eV too high."}, "notes": ["It is in a supercell of 48 atoms that repeats every 9.5 Å."], "values": {"formation_energy_with_its_atom_put_in_its_element_eV": 0.84, "the_same_with_no_atom_moved_eV": 0.88, "element_as": "fcc Ag (space group Fm-3m)", "change_of_net_moment_muB": 0.0}, "measured": ["Measured on Ag (Fm-3m): vacancy formation energy 1.09 eV (near the melting point, equilibrium measurements).", "Measured on Ag (Fm-3m): vacancy formation energy 1.09 eV (single vacancy, bulk and X-ray expansion)."], "structure": {"cell": {"a": 2.898, "c": 4.764}, "sites": [["Ag", "2c", "1/3", "2/3", 0.25]], "relaxed_in": "r²SCAN", "starting_structure": "a measured one from the Crystallography Open Database"}, "ground_state": {"method": "r²SCAN", "program": "dft", "energy_above_hull_meV_per_atom": 4, "magnetic_order": "none"}, "notes_on_the_results": {"notes": ["Relaxing moves the nearest atoms: 12 Ag by 0.04 Å inwards on average.", "The final run's finer k-points raised the vacancy's energy by 0.10 eV, which is included. A learned potential (PET-OMat) gave DFT its first guess, and found no other low minimum by pushing the atoms around this vacancy.", "The remaining notes are on the crystal's structure and ground state.", "r²SCAN puts another form of this element lower, and its energy above the hull is measured from that."]}, "run_times": {"this_property": ["The learned potential PET-OMat, relaxations of a supercell with a vacancy (47 atoms, 1 defect position): 25 s on 16 vCPUs (AMD EPYC).", "r²SCAN relaxation in a fixed cell, 2 runs (3×3×3 k-mesh): 29 s (47 atoms, 2 steps) and 36 s (48 atoms, 3 steps) on 16 vCPUs (AMD EPYC).", "r²SCAN single point, 3 runs (47 atoms): from 47 s (3×3×3 k-mesh, spin-polarised) to 90 s (6×6×6 k-mesh) on 16 vCPUs (AMD EPYC), summing to 3.3 min.", "r²SCAN single point, 3 runs: from 6 s (2 atoms, 648 k-points) to 77 s (47 atoms, 3×3×3 k-mesh) on 4 vCPUs (AMD EPYC), summing to 93 s.", "Together these used 83 vCPU-minutes.", "Its runs, timed or not, include those on the perfect crystal, but not any shared ones behind its element's energy."]}}